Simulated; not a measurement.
{"step": "O2* → 2 O*", "covered_by": "(MeCp)*, 3 in the cell, or 1.7 a nm²", "abbreviations": {"MeCp": "methylcyclopentadienyl, C6H7"}, "face": "Rh(211)", "about": "Part of a network of reactions for the thermal atomic layer deposition of Rh on itself. The slab was cut from the crystal at rev-vdW-DF2's lattice (a = 3.811 Å), and is 8.4 Å thick, with its lowest 50% of atoms held. It has (111) terraces three atoms wide, between (100) steps. In rev-vdW-DF2's tests of this slab with Cl, CO and an adatom, a finer k-mesh than the energies' moved an energy of adsorption by up to 0.02 eV (1.3%), a wider cell (where the site was the same) by 0.006 eV (0.4%), and more held layers by 0.03 eV (1.7%), where the percentages are of those energies' mean size. The clean slab has no moment in rev-vdW-DF2, but r²SCAN+rVV10 has a magnetic state that is 2 meV an atom lower, which isn't used.", "method": "Plane-wave PAW DFT in our DFT code. rev-vdW-DF2 made the structures and vibrations, from starts that learned potentials proposed, and r²SCAN+rVV10, optB88-vdW and RPBE are single points on those structures. optB88-vdW is close kin to rev-vdW-DF2, so their agreement shows little. RPBE has no dispersion, so it binds large fragments too weakly, to the slab and to each other. A star marks what is adsorbed. Energies are electronic, with no zero-point energy unless they say so. PET-MAD ran with D3 dispersion. The slab is Rh120, with its lowest 60 atoms held, in a cell of 1.78 nm² by 25 Å, with a dipole correction. Its k-mesh is 2×2 shifted for structures and 2×2 shifted for energies, which are extrapolated from a Gaussian smearing of 0.2 eV. Each energy had a search for lower electronic states. rev-vdW-DF2's also tested for a magnet, and the other methods have spin only where it found one. In a bond or a structure the slab's atoms are marked (s) and the layer's (l), and z is from the slab's highest atom under the layer alone. Atoms count as bonded within 1.22 times the sum of their covalent radii plus 0.1 Å, and hollows of different stacking aren't told apart. Wavenumbers are with the slab held still, so by the reduced mass the stretch of a bond to one of its atoms is too low, by up to about half where that atom is much the lighter. The layer is held still too, so the stretch of a heavy atom's bond to one of its light atoms can be several times too low. The layer's copies are spectators, and whatever the equation names is added to them. Every structure has that same count, which stay whole on the slab but are arranged anew, and its energy is taken against the layer alone, as its own search arranged it, which needn't be the lowest way. What is added can squeeze the spectators into the rest of a small cell, which can cost more than on a wide face at this coverage. Only a metal atom that is added, bare or in a complex, may bond to spectators, and not if one of its ligands is their like. Any other bond to one counts as another species, and so as another step. Whether such a layer would form, or last at a process's temperature, isn't tested here. Each reactant and product is at its lowest found, in a cell of its own with the whole layer. But O2* was sought by landing the free molecule, so a lower form may lie behind a barrier. A path may pass through such a form, and the values still count from the given one.", "the_layer_alone_in_rev-vdW-DF2": {"copies_by_their_bonds": {"C to 1 Rh (×5)": 3}}, "search": "The learned potential PET-MAD began 18 scans and 40 guesses with the bonds half made, tried tops in 112 further arrangements of the spectators, and refined the lowest. DFT tried 3 of its lowest paths, and a lower one may exist. Moves between sites, of the spectators too, are taken to be faster than the step.", "known_errors": ["Against 15 barriers of small molecules on Ru, Rh, Ir and NiAl, derived from measurements (three are those of functionals that match molecular beams, one of them RPBE), the mean absolute error was 0.41 eV (46% of the mean size) in rev-vdW-DF2, 0.50 (55%) in r²SCAN+rVV10, 0.35 (39%) in optB88-vdW and 0.16 (18%) in RPBE. On average rev-vdW-DF2 put the 7 from the gas 0.56 eV (77%) too low, the 5 splittings on the surface 0.29 eV (31%) too low and the 3 recombinations 0.28 eV (22%) too high. In rev-vdW-DF2, 29 differences between them of over 0.2 eV (0.87 on average) were 58% off, and 86% had the right sign. So rev-vdW-DF2 missed our pass mark (0.2 eV and 25%, with differences under 50% off and 85% right in sign). RPBE met it. Trends between faces are barely tested. No measured case had a halogen, a precursor or a large ligand, or was on Mo or a silicide.", "That check is of clean faces. Among spectators only two values were checked, water's binding among O on Ru and CO's barrier to burning among O on Rh (with 0.44 of a layer, against the measured 0.5), and the mean absolute error was 0.18 eV (20% of the mean size) in rev-vdW-DF2, 0.33 (37%) in r²SCAN+rVV10, 0.18 (21%) in optB88-vdW and 0.27 (30%) in RPBE. These are too few for a pass.", "A lower arrangement may exist. A fragment that is no step's reactant has seldom had such a start.", "Of 161 random states and tops on covered faces, a search twice as long from another seed found one lower by over 0.1 eV for 29 (18%), by 1.12 eV at most, and only a higher one for 25. It found one for 1 of the 2 that had none.", "In 14 random cases with no spin in the narrower cells, VASP's r²SCAN+rVV10 gave the saddles' heights over their two ends within 0.008 eV of this program's on average (1.0% of their mean size), and 0.04 eV at worst."], "outcome": "The top is a saddle that was converged on DFT's forces, with a negative curvature along its mode. DFT relaxations from its two sides gave the structures before and after it. Those could stop at 0.05 eV/Å, so either may be a shelf and no true minimum.", "top_above_the_reactants_eV": {"covered": {"rev-vdW-DF2": 0.19, "r²SCAN+rVV10": 0.27, "optB88-vdW": 0.16, "RPBE": 0.26, "range": "0.11 eV, 50% of their mean size (0.11 eV without RPBE)"}}, "top_above_the_free_molecule_eV": {"covered": {"rev-vdW-DF2": -2.19, "r²SCAN+rVV10": -2.05, "optB88-vdW": -2.26, "RPBE": -1.47, "range": "0.79 eV, 40% of their mean size (0.21 eV without RPBE)", "signs": "agree"}, "clean": {"rev-vdW-DF2": -1.99, "r²SCAN+rVV10": -1.82, "optB88-vdW": -2.04, "RPBE": -1.42}}, "top_above_the_products_eV": {"covered": {"rev-vdW-DF2": 2.51, "r²SCAN+rVV10": 2.8, "optB88-vdW": 2.48, "RPBE": 2.4, "range": "0.40 eV, 16% of their mean size (0.32 eV without RPBE)"}, "clean": {"rev-vdW-DF2": 2.68, "r²SCAN+rVV10": 2.93, "optB88-vdW": 2.66, "RPBE": 2.56}}, "reaction_energy_eV": {"covered": {"rev-vdW-DF2": -2.33, "r²SCAN+rVV10": -2.53, "optB88-vdW": -2.32, "RPBE": -2.14, "range": "0.39 eV, 17% of their mean size (0.21 eV without RPBE)", "signs": "agree"}}, "rise_of_the_top_from_the_clean_face_eV": {"rev-vdW-DF2": -0.21, "r²SCAN+rVV10": -0.23, "optB88-vdW": -0.22, "RPBE": -0.05, "range": "0.18 eV, 101% of their mean size (0.02 eV without RPBE)", "signs": "agree"}, "rates": {"about": "By transition-state theory, at kT/h over the highest in free energy of the top and the two sides, with no tunnelling, diffusion or count of equivalent paths. Where two fragments meet, a constant is per site, and is to be multiplied by both coverages. The adsorbate's atoms vibrate harmonically on a rigid slab, with imaginary modes and those under 50 cm⁻¹ raised to that, which understates the entropy of what is loosely bound. They leave out the layer's own vibrations and the entropy of its arrangements.", "°C": [200, 300, 400], "forward": {"rev-vdW-DF2_zero_point_change_to_the_top_eV": -0.03, "rev-vdW-DF2_prefactor_over_the_top_at_300_°C_per_s": "7.6e+12", "log10_rate_constant_per_s": {"rev-vdW-DF2": [11.2, 11.5, 11.8], "r²SCAN+rVV10": [10.3, 10.8, 11.1], "optB88-vdW": [11.5, 11.8, 12.0], "RPBE": [10.4, 10.9, 11.2], "range": [1.2, 1.0, 0.9], "range_without_RPBE": [1.2, 1.0, 0.9]}}, "backward": {"rev-vdW-DF2_zero_point_change_to_the_top_eV": -0.03, "rev-vdW-DF2_prefactor_over_the_top_at_300_°C_per_s": "2.5e+13", "log10_rate_constant_per_s": {"rev-vdW-DF2": [-13.1, -8.4, -5.1], "r²SCAN+rVV10": [-16.2, -11.0, -7.3], "optB88-vdW": [-12.7, -8.1, -4.9], "RPBE": [-11.9, -7.4, -4.3], "range": [4.3, 3.6, 3.0], "range_without_RPBE": [3.5, 2.9, 2.4]}}, "from_the_gas": {"about": "Of an ideal gas that is trapped at every collision, and then either leaves or takes this step, on 15 sites a nm². It assumes a free way to where the path begins, which may be a ready hole in the layer, so the real chance may be orders of magnitude lower.", "collisions_per_site_and_s_at_10_Pa": [14000.0, 13000.0, 12000.0], "log10_chance_per_collision_if_the_way_in_is_free": {"rev-vdW-DF2": [0.0, 0.0, 0.0], "r²SCAN+rVV10": [0.0, 0.0, 0.0], "optB88-vdW": [0.0, 0.0, 0.0], "RPBE": [0.0, 0.0, 0.0], "range": [0.0, 0.0, 0.0], "range_without_RPBE": [0.0, 0.0, 0.0]}}}, "in_rev-vdW-DF2": {"apart": {"O2*": "O to 1 Rh (×2)", "O*": "O to 3 Rh"}, "along_the_path": {"before": {"eV_against_the_top_on_the_structures_mesh": -0.15, "parting_O1–O2_Å": 1.4, "bonded": "O to 1 Rh (×2)"}, "top": {"eV_against_the_top_on_the_structures_mesh": 0.0, "parting_O1–O2_Å": 1.69, "bonded": "O to 1 Rh (×2)"}, "after": {"eV_against_the_top_on_the_structures_mesh": -1.62, "parting_O1–O2_Å": 4.06, "bonded": "O to 1 Rh; O to 2 Rh"}}, "at_the_top": {"bonds_to_the_slab_Å": {"O1–Rh(s)": [1.82], "O2–Rh(s)": [1.82]}, "bader_charge_e": -0.92, "bader_charges_e": {"O1": -0.46, "O2": -0.45}, "work_function_eV": {"the_layer_alone": 4.05, "with_it": 4.28}, "wavenumbers_cm-1": "399i 79 207 252 567 586", "to_the_nearest_spectators_Å": ["O2–H(l) 2.95", "O1–H(l) 3.23", "O1–H(l) 4.45"], "structure_Å": "O1 0.00 0.00 1.72; O2 -0.34 1.66 1.72; Rh(s) -0.41 -0.59 0.05; Rh(s) -0.96 2.04 0.05; H(l) 2.61 1.50 1.75; H(l) -1.63 -2.77 2.05; H(l) 3.69 -2.47 1.69"}}, "notes": ["Some of the clean face's values are from a cell of another width."], "doubts": ["The barrier to getting through the layer from the gas has no estimate here, and may be what limits this step.", "Some of these results are doubtful; see the notes after them."], "notes_on_the_results": {"doubts": ["On PET-MAD 9 of 56 starts of O2* broke up, so it may split where it reaches the slab, as most of those starts put it in a ready hole in the layer. Its state is only the lowest that stayed whole."]}, "run_times": ["a search for a fragment's layers with the learned potential PET-MAD (250 atoms): 10,582 s on 16 vCPUs (AMD EPYC).", "anneals by molecular dynamics, and relaxations with a learned potential, and not DFT (159 atoms): 96 s on one shared H100.", "relaxations with a learned potential, and not DFT (159 atoms): 2 s on one shared H100.", "rev-vdW-DF2 relaxation of a slab in our DFT code, 4 runs (159 atoms): 344 to 1,196 s each on 16 vCPUs (AMD EPYC).", "rev-vdW-DF2 single point on a slab in our DFT code, with a search for lower electronic states, 4 runs (159 to 161 atoms): 113 to 1,558 s each on 16 vCPUs (AMD EPYC, Intel Xeon).", "a search for a fragment's poses with the learned potential PET-MAD (122 atoms): 332 s on 16 vCPUs (Intel Xeon).", "a search for a step's saddles with the learned potential PET-MAD, 2 runs (122 to 161 atoms): 1,060 to 6,101 s each on 16 vCPUs (AMD EPYC, Intel Xeon).", "a search for a fragment's poses among spectators with the learned potential PET-MAD (161 atoms): 431 s on 16 vCPUs (AMD EPYC).", "rev-vdW-DF2 search for a saddle and its ends in our DFT code, with the learned potential PET-MAD choosing the steps (161 atoms): 2,748 s on 16 vCPUs (AMD EPYC).", "r²SCAN+rVV10 single point on a slab in our DFT code, with a search for lower electronic states, 2 runs (159 to 161 atoms): 601 to 660 s each on 16 vCPUs (Intel Xeon).", "optB88-vdW single point on a slab in our DFT code, with a search for lower electronic states, 2 runs (159 to 161 atoms): 123 to 224 s each on 16 vCPUs (AMD EPYC, Intel Xeon).", "RPBE single point on a slab in our DFT code, with a search for lower electronic states, 2 runs (159 to 161 atoms): 78 to 156 s each on 16 vCPUs (AMD EPYC, Intel Xeon).", "rev-vdW-DF2 force constants of an adsorbate by finite differences in our DFT code (161 atoms): 577 s on 16 vCPUs (AMD EPYC)."]}